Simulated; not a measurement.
{"formula": "LaRh2Sb", "space_group": "Pnma", "property": "Bader charges", "method": {"name": "r²SCAN, with Bader's analysis of the density", "program": "our DFT code", "known_error": "In our tests on over 100 crystals, our DFT code's and VASP's mean charges of an element differed by 0.01 e in the median, and by about 0.3 e at most, in perchlorates, where our DFT code's match a calculation with all the electrons."}, "notes": ["A Bader charge is not an oxidation state: in a salt it's usually smaller, and in an alloy it also counts how the atoms share the space.", "Our own script averages the atoms' charges, and gives any maximum of the density on a bond between two like atoms of a non-metal or metalloid to those atoms.", "Electrons between the atoms, as in an electride, count as an atom's unless the density has a maximum there.", "The values leave out spin–orbit coupling."], "structure": {"cell": {"a": 7.89, "b": 6.917, "c": 6.185}, "sites": [["La", "4c", 0.0347, 0.25, 0.1715], ["Rh", "8d", 0.1655, 0.0488, 0.5878], ["Sb", "4c", 0.3764, 0.25, 0.8299]], "relaxed_in": "r²SCAN", "starting_structure": "a calculated one from the Alexandria database"}, "values": {"mean_charges_e": {"La": 1.52, "Rh": -0.76, "Sb": 0.0}, "mean_basin_volumes_Å3": {"La": 21.6, "Rh": 20.8, "Sb": 21.2}}, "ground_state": {"method": "r²SCAN", "program": "our DFT code", "energy_above_hull_meV_per_atom": 5, "magnetic_order": "none"}, "run_times": {"this_property": ["Our DFT code, r²SCAN single point with Bader charges (16 atoms, 280 k-points): 22 s on 16 vCPUs (AMD EPYC)."]}}